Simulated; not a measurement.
{"material": "amorphous SiO₂/largely crystalline HfO₂ with an oxide layer of 50% La and 50% Sc", "family": "dipole layers between amorphous silica and largely crystalline hafnia", "design": {"dopant": "La", "codopant": "Sc", "share": 50}, "added_cations_1e14_per_cm2": {"La": 3.63, "Sc": 3.63}, "method": "Learned potentials made this structure. NEP89 quenched the two films, and PET-MAD relaxed them, and then, with every mass set to 25 u, melted the middle of the stack at 5000 K, held it at 3200 K for 4.5 ps, cooled it to 1400 K in 9 ps and then to 100 K, and relaxed it. r²SCAN at 500 eV (PAW, Γ point, dipole correction) then relaxed it for up to 12 steps, towards 0.12 eV/Å. Atoms tagged 0 stayed where the potentials put them, and those tagged 2 moved as one body. The undoped stacks' and crystalline oxides' values were calculated beforehand in the DFT code, with the same PAW files. A threshold shift is the vacuum step of a blank, which is the same stack with a layer of HfO₂, less this stack's.", "check_against_measurements": "This method missed its check: for six elements, differences between mean shifts were 0.32 V off, where 0.25 was allowed and predicting no change gives 0.44. That supports a large change's direction, and not its size. The other quantities are unchecked. Measured with Sc alone, in other stacks: −0.05 V for a whole film of its oxide, with fixed charge taken out (Adachi et al., ECS Transactions 11(4), 157, 2007).", "limits": "There is no silicon channel, gate metal or fixed charge, and the layer was put at the interface by hand. The potentials have no explicit long-range electrostatics. PET-MAD's energies favour large dipoles more than r²SCAN's do, so it probably exaggerates differences between layers. The slab's free faces can set its gap. The melt's height is fixed by an assumed volume for each oxide, which the added thickness mostly repeats.", "note": "This is one small glass. Its step scatters from glass to glass by 0.6 to 1.2 V, depending on the layer, so only the mean of many is a prediction. A state's shares are as the DFT code divides it among the atoms, and another division would give other shares.", "zero_of_the_shifts": "The blank only adds HfO₂ to HfO₂, which should shift nothing, yet its vacuum step lies 0.26 ± 0.05 V from that of the stack with no layer, for an unknown cause. So the zero of these shifts is unsure by about that much, and those from the blank were mostly more negative than the measured ones.", "threshold_shift_of_all_cells_V": {"mean": -0.437, "standard_error": 0.065, "cells": 128, "mean_from_the_stack_with_no_layer": -0.172}, "r2SCAN": {"vacuum_step_hafnia_less_silica_eV": -0.488, "slab_gap_eV": 4.412, "highest_filled_state_shares": {"O": 0.94, "Si": 0.0, "Hf": 0.04, "La": 0.0, "Sc": 0.01}, "lowest_empty_state_shares": {"O": 0.19, "Si": 0.03, "Hf": 0.04, "La": 0.73, "Sc": 0.01}, "threshold_shift_V": -1.44, "largest_force_left_eV_per_angstrom": 0.206, "dopants": {"La": {"effective_coordination_number": 5.69, "oxygen_bond_angstrom": 2.442, "share_of_its_oxygens_on_Si": 0.73, "share_of_its_oxygens_on_Hf": 0.5}, "Sc": {"effective_coordination_number": 5.51, "oxygen_bond_angstrom": 2.107, "share_of_its_oxygens_on_Si": 0.18, "share_of_its_oxygens_on_Hf": 0.88}}, "Si_O_Si_bridges": 39, "oxygens_on_one_Si": 18, "O_O_bonds": 0}, "structure_from_the_learned_potentials": {"cell_angstrom": [10.5, 10.5, 29.0], "elements": "O O O O Si O O Si Si Si O O Si O O O O Si Si O O O O O Si Si O Si O O O O O Si Si Si O Si Si Si Si O O O O O O Si O O O O O O O O O O Si Si Si O O Si O O Si O O O Si O O O O O Hf O O Hf O O O O Hf O O O O O O O Hf O Hf O Hf O O Hf O O Hf Hf Hf Hf O Hf Hf O O Hf O O Hf O O O O O O Hf Hf O Hf O O O O O Hf Hf Hf O O Hf O Hf O O Hf O O O La Sc Sc Sc O La O O O O O O O O O O O La Sc La", "tags": "10110100000110001001000101100101011111111000110110010101111011101001000121111222212212211111221112221112111221121212212121112112121222221221122211111111111111111111", "positions_angstrom": [[0.967, 7.997, 9.864], [8.428, 9.501, 7.379], [1.29, 2.537, 9.576], [8.762, 5.756, 12.545], [6.46, 1.243, 5.902], [1.056, 6.407, 13.786], [7.334, 5.438, 5.619], [0.918, 10.482, 6.416], [5.293, 10.36, 8.147], [8.407, 6.592, 6.078], [3.147, 2.494, 5.985], [6.818, 6.105, 11.019], [2.333, 7.26, 13.315], [2.041, 4.934, 5.955], [6.105, 4.55, 7.869], [6.341, 0.931, 7.495], [5.315, 0.044, 9.76], [0.314, 2.493, 8.229], [7.405, 8.448, 8.074], [3.325, 8.811, 9.233], [0.814, 1.424, 7.139], [8.409, 8.034, 5.247], [5.873, 8.886, 7.686], [4.382, 5.266, 10.032], [0.693, 5.272, 6.823], [5.71, 1.486, 10.496], [8.174, 3.907, 10.521], [3.574, 0.929, 6.03], [9.287, 2.164, 8.622], [5.194, 2.777, 9.679], [3.861, 0.274, 7.506], [3.39, 1.265, 11.035], [2.281, 0.068, 5.518], [1.828, 9.239, 9.018], [0.757, 9.007, 11.257], [7.518, 9.794, 16.642], [4.733, 3.334, 14.338], [0.613, 6.396, 9.559], [8.578, 2.392, 10.115], [6.316, 3.553, 14.259], [10.256, 2.152, 12.799], [7.872, 6.982, 7.57], [10.147, 10.115, 5.468], [5.003, 0.852, 5.232], [5.758, 1.402, 12.084], [9.596, 6.37, 9.953], [0.218, 3.897, 7.488], [7.606, 4.88, 11.724], [9.977, 3.543, 13.585], [9.927, 5.966, 6.052], [1.153, 6.205, 8.051], [1.637, 5.576, 10.471], [7.592, 0.254, 5.242], [1.892, 8.539, 12.31], [3.555, 4.084, 7.996], [7.316, 1.416, 10.126], [3.342, 6.384, 12.233], [6.992, 8.604, 12.236], [2.19, 2.303, 10.941], [6.264, 4.364, 6.237], [3.101, 5.23, 11.06], [1.212, 10.225, 10.251], [2.902, 3.701, 11.511], [4.898, 4.13, 8.909], [9.446, 1.873, 11.398], [6.743, 2.852, 5.788], [3.355, 4.049, 6.37], [6.698, 4.042, 12.734], [0.94, 9.397, 7.62], [4.732, 4.597, 5.682], [8.635, 9.6, 5.769], [7.464, 8.49, 9.666], [4.581, 9.475, 21.952], [6.375, 10.237, 17.733], [3.258, 0.788, 19.963], [7.019, 4.574, 15.322], [9.829, 4.259, 18.351], [7.35, 0.729, 23.712], [2.052, 9.473, 21.746], [0.81, 2.476, 23.334], [7.349, 7.731, 23.724], [8.536, 7.781, 20.068], [7.349, 4.224, 23.718], [4.906, 4.229, 23.761], [4.456, 0.794, 18.097], [4.906, 7.723, 23.763], [4.585, 2.478, 21.947], [5.932, 7.765, 19.612], [8.377, 0.597, 19.962], [0.76, 4.167, 19.803], [5.936, 4.16, 19.979], [3.627, 9.39, 18.179], [6.055, 2.476, 23.341], [9.828, 9.475, 21.955], [4.541, 4.113, 18.472], [4.748, 9.74, 13.254], [7.076, 2.442, 19.589], [4.908, 0.728, 23.763], [7.301, 5.984, 21.763], [6.053, 9.475, 23.344], [0.419, 6.266, 18.483], [3.272, 5.769, 18.079], [4.712, 9.126, 15.167], [0.804, 5.976, 23.337], [2.019, 5.837, 19.638], [1.835, 2.402, 19.56], [2.923, 7.653, 20.039], [3.466, 7.726, 22.232], [6.049, 5.977, 23.344], [8.493, 4.304, 20.093], [5.748, 2.502, 18.014], [8.714, 7.727, 22.245], [4.166, 0.353, 15.949], [7.299, 9.477, 21.759], [7.057, 5.88, 19.638], [4.584, 5.978, 21.944], [10.162, 4.23, 23.765], [3.276, 4.17, 20.105], [2.103, 7.729, 23.71], [0.762, 0.758, 19.943], [9.83, 5.979, 21.951], [9.57, 7.707, 18.378], [6.86, 9.574, 19.72], [8.455, 2.68, 18.132], [3.47, 4.227, 22.229], [0.417, 2.422, 17.983], [7.068, 2.1, 14.456], [2.056, 2.478, 21.746], [0.28, 9.25, 18.464], [2.103, 4.223, 23.703], [9.853, 5.532, 14.398], [3.471, 0.726, 22.229], [8.717, 4.228, 22.244], [10.163, 0.727, 23.764], [9.832, 2.48, 21.951], [0.808, 9.473, 23.336], [6.845, 9.664, 15.179], [8.72, 0.727, 22.241], [2.103, 0.724, 23.7], [8.368, 5.886, 18.05], [8.31, 7.487, 11.186], [2.053, 5.982, 21.75], [10.16, 7.724, 23.768], [7.305, 2.482, 21.757], [4.929, 8.506, 11.228], [2.072, 9.606, 19.622], [4.443, 7.487, 18.202], [9.878, 0.758, 18.552], [7.971, 8.385, 17.343], [8.972, 2.437, 15.713], [8.81, 0.258, 16.737], [5.819, 5.68, 17.987], [1.312, 1.965, 12.324], [3.214, 7.88, 14.484], [8.722, 6.822, 15.254], [9.761, 1.011, 13.823], [5.4, 7.65, 16.363], [5.796, 0.72, 19.901], [9.994, 4.501, 16.229], [9.772, 8.898, 11.784], [3.233, 2.502, 18.033], [7.587, 0.15, 13.078], [7.111, 6.359, 16.345], [3.837, 1.493, 13.481]]}, "structure_after_r2SCAN": {"cell_angstrom": [10.5, 10.5, 29.0], "elements": "O O O O Si O O Si Si Si O O Si O O O O Si Si O O O O O Si Si O Si O O O O O Si Si Si O Si Si Si Si O O O O O O Si O O O O O O O O O O Si Si Si O O Si O O Si O O O Si O O O O O Hf O O Hf O O O O Hf O O O O O O O Hf O Hf O Hf O O Hf O O Hf Hf Hf Hf O Hf Hf O O Hf O O Hf O O O O O O Hf Hf O Hf O O O O O Hf Hf Hf O O Hf O Hf O O Hf O O O La Sc Sc Sc O La O O O O O O O O O O O La Sc La", "tags": "10110100000110001001000101100101011111111000110110010101111011101001000121111222212212211111221112221112111221121212212121112112121222221221122211111111111111111111", "positions_angstrom": [[0.896, 7.926, 9.844], [8.428, 9.501, 7.379], [1.361, 2.516, 9.511], [8.632, 5.587, 12.503], [6.46, 1.243, 5.902], [0.984, 6.029, 13.588], [7.334, 5.438, 5.619], [0.918, 10.482, 6.416], [5.293, 10.36, 8.147], [8.407, 6.592, 6.078], [3.147, 2.494, 5.985], [6.792, 5.916, 10.833], [2.184, 7.045, 13.266], [2.041, 4.934, 5.955], [6.105, 4.55, 7.869], [6.341, 0.931, 7.495], [5.31, -0.051, 9.744], [0.314, 2.493, 8.229], [7.405, 8.448, 8.074], [3.276, 8.683, 9.169], [0.814, 1.424, 7.139], [8.409, 8.034, 5.247], [5.873, 8.886, 7.686], [4.338, 5.298, 9.994], [0.693, 5.272, 6.823], [5.42, 1.421, 10.553], [8.27, 3.768, 10.494], [3.574, 0.929, 6.03], [9.287, 2.164, 8.622], [5.298, 2.822, 9.696], [3.861, 0.274, 7.506], [3.613, 1.331, 10.736], [2.281, 0.068, 5.518], [1.79, 9.153, 9.016], [0.666, 8.917, 11.242], [7.5, 9.311, 16.158], [5.043, 3.055, 14.528], [0.586, 6.318, 9.544], [8.51, 2.236, 10.071], [6.564, 3.256, 14.044], [10.412, 1.85, 12.511], [7.872, 6.982, 7.57], [10.147, 10.115, 5.468], [5.003, 0.852, 5.232], [5.641, 1.197, 12.137], [9.567, 6.224, 9.892], [0.218, 3.897, 7.488], [7.539, 4.703, 11.599], [10.092, 3.233, 13.269], [9.927, 5.966, 6.052], [1.153, 6.205, 8.051], [1.592, 5.478, 10.451], [7.592, 0.254, 5.242], [1.659, 8.334, 12.35], [3.555, 4.084, 7.996], [7.203, 1.337, 10.275], [3.299, 6.314, 12.183], [6.932, 8.332, 12.152], [2.327, 2.27, 10.807], [6.264, 4.364, 6.237], [3.066, 5.176, 11.02], [1.247, 10.127, 10.288], [2.95, 3.646, 11.481], [4.898, 4.13, 8.909], [9.537, 1.593, 11.168], [6.743, 2.852, 5.788], [3.355, 4.049, 6.37], [6.553, 3.821, 12.496], [0.94, 9.397, 7.62], [4.732, 4.597, 5.682], [8.635, 9.6, 5.769], [7.46, 8.432, 9.66], [4.658, 8.828, 21.373], [6.334, 9.776, 17.182], [3.324, 0.144, 19.416], [7.517, 4.358, 14.831], [9.854, 3.672, 17.969], [7.427, 0.082, 23.133], [2.129, 8.826, 21.167], [0.887, 1.828, 22.755], [7.427, 7.084, 23.145], [8.583, 7.153, 19.43], [7.426, 3.577, 23.139], [4.984, 3.582, 23.182], [4.512, 0.231, 17.676], [4.983, 7.076, 23.184], [4.662, 1.83, 21.368], [5.909, 7.147, 19.084], [8.459, -0.039, 19.408], [0.829, 3.514, 19.326], [5.984, 3.57, 19.384], [3.661, 8.798, 17.512], [6.132, 1.829, 22.762], [9.905, 8.828, 21.376], [4.591, 3.522, 17.872], [4.481, 9.314, 12.954], [7.106, 1.803, 19.049], [4.985, 0.081, 23.184], [7.378, 5.337, 21.184], [6.13, 8.828, 22.765], [0.417, 5.633, 18.06], [3.274, 5.142, 17.485], [4.658, 8.724, 14.838], [0.882, 5.329, 22.758], [2.07, 5.201, 19.081], [1.889, 1.772, 19.014], [2.991, 7.02, 19.426], [3.544, 7.079, 21.653], [6.126, 5.33, 22.765], [8.529, 3.682, 19.582], [5.775, 1.905, 17.492], [8.791, 7.08, 21.666], [4.192, 0.033, 15.506], [7.376, 8.83, 21.18], [7.076, 5.313, 19.125], [4.661, 5.331, 21.365], [10.239, 3.582, 23.186], [3.347, 3.55, 19.522], [2.18, 7.082, 23.131], [0.859, 0.091, 19.399], [9.907, 5.332, 21.372], [9.624, 7.056, 17.576], [6.988, 8.867, 19.101], [8.481, 2.092, 17.618], [3.547, 3.58, 21.65], [0.437, 1.78, 17.472], [7.369, 1.837, 14.121], [2.134, 1.831, 21.167], [0.344, 8.587, 17.873], [2.18, 3.576, 23.124], [9.822, 5.127, 14.262], [3.549, 0.079, 21.65], [8.795, 3.581, 21.665], [10.24, 0.08, 23.184], [9.909, 1.832, 21.372], [0.885, 8.826, 22.757], [6.846, 9.228, 14.695], [8.797, 0.08, 21.662], [2.18, 0.077, 23.121], [8.36, 5.258, 17.578], [8.277, 7.294, 11.122], [2.131, 5.335, 21.171], [10.238, 7.077, 23.189], [7.382, 1.835, 21.178], [4.939, 8.17, 10.988], [2.114, 8.942, 19.026], [4.419, 6.875, 17.646], [9.956, 0.047, 18.057], [7.796, 7.968, 17.1], [9.33, 1.863, 15.373], [8.876, -0.363, 16.228], [5.836, 5.144, 17.41], [1.496, 1.728, 12.118], [2.985, 7.595, 14.515], [9.18, 6.565, 15.498], [10.02, 0.614, 13.46], [5.453, 7.137, 15.827], [5.895, 0.071, 19.387], [10.163, 3.988, 15.896], [9.635, 8.819, 11.64], [3.254, 1.913, 17.483], [7.69, -0.045, 12.642], [7.123, 5.974, 16.003], [3.88, 1.307, 13.584]]}, "run_times": ["melt and quench of 2 cells with the learned potential PET-MAD, 64 runs (164 atoms): 2,180 to 5,998 s each on 4 vCPUs (AMD EPYC, Intel Xeon).", "r²SCAN relaxation, 128 runs (164 atoms): 141 to 934 s each on 16 vCPUs (AMD EPYC, Intel Xeon).", "HSE06 single point, 4 runs (164 atoms): 595 to 769 s each on 16 vCPUs (AMD EPYC, Intel Xeon)."]}